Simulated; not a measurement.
{"formula": "C22H30O4S2Si2", "space_group": "P-1", "property": "spin–orbit splittings at the band edges", "method": {"name": "r²SCAN with spin–orbit coupling", "program": "dft", "known_error": "In our tests on 11 semiconductors with no atom heavier than tellurium, r²SCAN's split-off energies were typically 5% under the measured ones (in Carrier and Wei, arXiv:cond-mat/0403409), while its gaps are usually too narrow, and its spin splittings have had only one test against measurement (Sakano et al., arXiv:1205.3005)."}, "notes": ["The bands, and so the gap, were made self-consistent with spin–orbit coupling, with no atom moved.", "The crystal has an inversion, which with time reversal keeps every level twofold, so no band's spins are split.", "Coordinates of k are in the reciprocal axes of the conventional cell.", "The remaining notes are on the crystal's structure and ground state.", "In a crystal of molecules, the gap in r²SCAN+rVV10 was typically 35 to 45% narrower than by G₀W₀ in our tests."], "caution": "The crystal's structure or ground state is in some doubt; see the notes after the results.", "values": {"r²SCAN_gap_without_the_coupling_eV": 2.58, "r²SCAN_gap_with_the_coupling_eV": 2.58, "valence_top_at": "zone-boundary point k = (0.5, 0, 0)", "conduction_bottom_at": "zone-boundary point k = (0.5, 0, 0)", "valence_spin_splitting_meV": 0, "valence_spin_splitting_coefficient_α_eV_Å": 0, "conduction_spin_splitting_meV": 0, "conduction_spin_splitting_coefficient_α_eV_Å": 0}, "structure": {"cell": {"a": 5.631, "b": 9.516, "c": 11.12, "alpha": 86.59, "beta": 82.04, "gamma": 86.68}, "sites": [["H", "2i", -0.083, 0.1806, 0.175], ["H", "2i", 0.0771, 0.0313, 0.7101], ["H", "2i", 0.0262, 0.3425, 0.4616], ["H", "2i", 0.1876, 0.5019, 0.0345], ["H", "2i", 0.0787, 0.8383, 0.1307], ["H", "2i", 0.2597, 0.6795, 0.8847], ["H", "2i", 0.3357, 0.7427, 0.7337], ["H", "2i", 0.2895, 0.4253, 0.3957], ["H", "2i", 0.2497, 0.2469, 0.367], ["H", "2i", 0.4063, 0.4975, 0.1356], ["H", "2i", 0.3295, 0.3399, 0.0776], ["H", "2i", 0.3818, 0.9125, 0.5691], ["H", "2i", 0.3414, 0.7222, 0.1001], ["H", "2i", 0.4338, 0.7043, 0.471], ["H", "2i", 0.3032, 0.8782, 0.0046], ["Si", "2i", 0.0196, 0.4082, 0.2408], ["C", "2i", 0.0396, 0.0165, 0.619], ["C", "2i", 0.1847, 0.7208, 0.8036], ["C", "2i", 0.1767, 0.9307, 0.4188], ["C", "2i", 0.158, 0.3505, 0.38], ["C", "2i", 0.1744, 0.4331, 0.7216], ["C", "2i", 0.2127, 0.949, 0.539], ["C", "2i", 0.2577, 0.4422, 0.1099], ["C", "2i", 0.2698, 0.8308, 0.0968], ["C", "2i", 0.328, 0.3444, 0.684], ["C", "2i", 0.3624, 0.856, 0.3375], ["C", "2i", 0.4876, 0.7405, 0.3767], ["O", "2i", 0.3156, 0.0987, 0.8544], ["O", "2i", 0.3383, 0.0733, 0.1829], ["S", "2i", 0.4308, 0.9284, 0.1849]], "relaxed_in": "r²SCAN+rVV10", "starting_structure": "a measured one from the Crystallography Open Database"}, "ground_state": {"method": "r²SCAN+rVV10", "program": "dft", "energy_above_hull_meV_per_atom": 332, "magnetic_order": "none"}, "notes_on_the_results": {"notes": ["Without the coupling, neither edge is a threefold level that lies clear of the other bands, so no split-off energy is given.", "The remaining notes are on the crystal's structure and ground state.", "The crystal's relaxation moved far from the starting structure.", "Its volume ends 6% smaller and its cell's b ends 8% shorter than in the measured structure from which it began. The calculation leaves out thermal and zero-point expansion."]}, "run_times": {"this_property": ["r²SCAN single point, 2 runs (60 atoms): 5 s (16 k-points) and 12 s (72 k-points) on 16 vCPUs (AMD EPYC).", "r²SCAN single point with band energies, 2 runs (60 atoms, 16 k-points): 7 s (bands at 14 k-points) and 15 s (bands at 74 k-points) on 16 vCPUs (AMD EPYC).", "r²SCAN+SOC single point with band energies (60 atoms, 16 k-points, with a search for the band edges over many further k-points): 35 s on 16 vCPUs (Intel Xeon).", "Together these used 20 vCPU-minutes."]}}